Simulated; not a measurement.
{"formula": "Y4RuIr3", "space_group": "P4/mmm", "property": "Bader charges", "method": {"name": "r²SCAN, with Bader's analysis of the density", "program": "our DFT code", "known_error": "In our tests on over 100 crystals, our DFT code's and VASP's mean charges of an element differed by 0.01 e in the median, and by about 0.3 e at most, in perchlorates, where our DFT code's match a calculation with all the electrons."}, "notes": ["Sites are numbered by element in the order of the structure's list, and are given only where an element's atoms differ by 0.05 e or more.", "A Bader charge is not an oxidation state: in a salt it's usually smaller, and in an alloy it also counts how the atoms share the space.", "Our own script averages the atoms' charges, and gives any maximum of the density on a bond between two like atoms of a non-metal or metalloid to those atoms.", "Electrons between the atoms, as in an electride, count as an atom's unless the density has a maximum there.", "The values leave out spin–orbit coupling."], "caution": "The crystal's structure or ground state is in some doubt; see the notes after the results.", "structure": {"cell": {"a": 3.414, "c": 13.596}, "sites": [["Y", "2g", 0, 0, 0.1229], ["Y", "2g", 0, 0, 0.3741], ["Ru", "1c", 0.5, 0.5, 0], ["Ir", "1d", 0.5, 0.5, 0.5], ["Ir", "2h", 0.5, 0.5, 0.2496]], "relaxed_in": "r²SCAN", "starting_structure": "a calculated one from the Alexandria database"}, "values": {"mean_charges_e": {"Y": 1.65, "Ru": -1.49, "Ir": -1.7}, "charges_of_unlike_sites_e": {"Y1": 1.6, "Y2": 1.69}, "mean_basin_volumes_Å3": {"Y": 13.8, "Ru": 24.5, "Ir": 26.3}}, "ground_state": {"method": "r²SCAN", "program": "our DFT code", "energy_above_hull_meV_per_atom": 33, "magnetic_order": "none"}, "notes_on_the_results": {"notes": ["The remaining notes are on the crystal's structure and ground state.", "Another structure of this formula, one built by analogy with a form of LiY₄Ir₃, in space group I4/mmm, lies 12 meV per atom below the crystal."]}, "run_times": {"this_property": ["Our DFT code, r²SCAN single point with Bader charges (8 atoms, 576 k-points): 40 s on 4 vCPUs (Intel Xeon)."]}}